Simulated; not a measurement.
{"formula": "MgZn2Fe3O8", "space_group": "R-3m", "property": "magnetocrystalline anisotropy and orbital moments", "method": {"name": "r²SCAN with spin–orbit coupling, by second variation with a local stand-in for r²SCAN's exchange–correlation kernel in the spins' response", "program": "dft", "known_error": "On 20 ferromagnetic metals in our tests, given their measured structures and orders, it had the measured easy direction for 15 and the anisotropy constant within a factor of two for 10, but another order can reverse its sign."}, "notes": ["The finest k-mesh has 1,568 points, with 165 empty bands and a smearing of 0.1 eV.", "An element's sites are numbered as they come in the structure.", "The remaining notes are on the crystal's structure and ground state.", "r²SCAN+U can choose the wrong magnetic order, or give one to a crystal that really has none."], "caution": "The crystal's structure or ground state is in some doubt; see the notes after the results.", "values": {"anisotropy_constant_MJ_per_m3": null}, "structure": {"cell": {"a": 5.941, "c": 14.58}, "sites": [["Mg", "3a", 0, 0, 0], ["Zn", "6c", 0, 0, 0.3797], ["Fe", "9d", 0.5, 0, 0.5], ["O", "6c", 0, 0, 0.2429], ["O", "18h", 0.1534, 0.8466, 0.0907]], "relaxed_in": "r²SCAN+U (U = 2.5 eV on Fe)", "starting_structure": "a guess, made by putting other elements into another crystal's structure, and relaxing or resizing it with learned potentials"}, "ground_state": {"method": "r²SCAN+U", "program": "dft", "energy_above_hull_meV_per_atom": 26, "magnetic_order": "antiferromagnetic"}, "notes_on_the_results": {"notes": ["None of the figures below is given as a value, since it is an oxide or a halide that comes out as a metal, which is often false and then spoils the anisotropy.", "Spin–orbit coupling is added to the collinear state by second variation. In r²SCAN the spin moments within atomic spheres are Fe ±3.75, O1 ±0.29, O2 ±0.16 μB. This calculation leaves out the U, so its moments and gap differ from the ground state's.", "The spins come out lying in the plane at right angles to c. Along c they cost 1.82 meV per magnetic atom more, so K = −5.90 MJ/m³, to within about 0.14 from the k-points and their smearing.", "Orbital moments within atomic spheres, in second variation, with the spins along c and then along a, and positive where parallel to the atom's spin: Fe 0.010 and 0.010 μB.", "In the calculated order, spins are parallel out to 2.97 Å, and opposed in half of the Fe–Fe pairs at 5.15 Å and in half at 5.95 Å. The real crystal's pattern can be another.", "The remaining notes are on the crystal's structure and ground state.", "The ground state's Fermi level lies about 0.2 eV below a gap of about 1.5 eV, with 2 holes between them for every 28 atoms.", "The crystal comes out as a metal with its U, which suits insulators: a U favours moments, and an order of charges or orbitals that would open a gap can be missed."]}, "run_times": {"this_property": ["r²SCAN single point with force-theorem magnetic anisotropy, 2 runs (28 atoms, 196 k-points, spin-polarised): 77 s and 4.5 min (1,568-point k-mesh for the non-self-consistent bands) on 16 vCPUs (AMD EPYC).", "pymatgen, Ewald sums of magnetic dipoles: 1 s on 4 vCPUs (AMD EPYC).", "Together these used 93 vCPU-minutes."]}}